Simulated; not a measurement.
{"formula": "Ca6IrAg5", "space_group": "Cmmm", "property": "Mössbauer parameters", "of": {"nucleus": "193Ir"}, "method": {"name": "r²SCAN", "program": "dft", "known_error": "In our tests its isomer shifts missed 7 measured ones by 0.12 mm/s on average, of a range of 2.5, but none was in an alloy."}, "notes": ["The parameters are for atoms at rest. They are calculated with harder PAW data than usual. Velocities are for the γ ray of 73 keV.", "The isomer shift is against Ir metal, from the density at the nucleus by a straight line that is fitted to the measured shifts of 7 sites. So few sites make the known error itself unsure, and five of them are complex ions, which we calculated in salts of our own choice. We have compared this nucleus's splitting with measurement in only one oxide, where they agreed.", "Spin–orbit coupling is left out, which can move the gradients at and beside Ir. In our tests it moved some heavy elements' by next to nothing, and Bi's in Bi₂Se₃ by over half."], "caution": "Some of these results are doubtful; see the notes after them.", "structure": {"cell": {"a": 5.11, "b": 15.352, "c": 7.315}, "sites": [["Ca", "4k", 0, 0, 0.2314], ["Ca", "8n", 0, 0.3426, 0.2407], ["Ir", "2b", 0.5, 0, 0], ["Ag", "2c", 0.5, 0, 0.5], ["Ag", "4i", 0, 0.1742, 0], ["Ag", "4j", 0, 0.1704, 0.5]], "relaxed_in": "r²SCAN", "starting_structure": "a calculated one from the Alexandria database"}, "values": {"sites": {"Ir": {"isomer_shift_mm_per_s": 1.66, "quadrupole_splitting_mm_per_s": null}}}, "ground_state": {"method": "r²SCAN", "program": "dft", "energy_above_hull_meV_per_atom": 47, "magnetic_order": "none"}, "notes_on_the_results": {"notes": ["At Ir the quadrupole splitting comes out as 0.43 mm/s in size. That isn't given as a value, since a coarser mesh of k-points changes it by 0.18 mm/s."]}, "run_times": {"this_property": ["r²SCAN single point with electric field gradients, 2 runs (12 atoms, 800 eV cutoff): 34 s (320 k-points) and 60 s (648 k-points) on 16 vCPUs (AMD EPYC)."]}}